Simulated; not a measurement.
{"formula": "Sc2FeAgC", "space_group": "P4/mmm", "property": "Bader charges", "method": {"name": "r²SCAN, with Bader's analysis of the density", "program": "our DFT code", "known_error": "In our tests on over 100 crystals, our DFT code's and VASP's mean charges of an element differed by 0.01 e in the median, and by about 0.3 e at most, in perchlorates, where our DFT code's match a calculation with all the electrons."}, "notes": ["A Bader charge is not an oxidation state: in a salt it's usually smaller, and in an alloy it also counts how the atoms share the space.", "Our own script averages the atoms' charges, and gives any maximum of the density on a bond between two like atoms of a non-metal or metalloid to those atoms.", "Electrons between the atoms, as in an electride, count as an atom's unless the density has a maximum there.", "The remaining notes are on the crystal's structure and ground state.", "r²SCAN puts the magnetic metals Cr, Fe and Co too low in energy beside many of their compounds, so one that has been made can seem unstable, most of all where that element is among its competing phases.", "r²SCAN can give a metal moments that are too large, or that the real one lacks, and can choose the wrong order."], "structure": {"cell": {"a": 4.606, "c": 3.708}, "sites": [["Sc", "2e", 0, 0.5, 0.5], ["Fe", "1a", 0, 0, 0], ["Ag", "1c", 0.5, 0.5, 0], ["C", "1b", 0, 0, 0.5]], "relaxed_in": "r²SCAN", "starting_structure": "a calculated one from the Alexandria database"}, "values": {"mean_charges_e": {"Sc": 1.63, "Fe": 0.07, "Ag": -1.42, "C": -1.91}, "mean_basin_volumes_Å3": {"Sc": 10.9, "Fe": 15.7, "Ag": 27.3, "C": 13.8}}, "ground_state": {"method": "r²SCAN", "program": "our DFT code", "energy_above_hull_meV_per_atom": 29, "magnetic_order": "antiferromagnetic"}, "run_times": {"this_property": ["Our DFT code, r²SCAN single point with Bader charges (10 atoms, 576 k-points, spin-polarised): 19 s on 16 vCPUs (AMD EPYC)."]}}